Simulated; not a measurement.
{"formula": "CrIrTe", "space_group": "Cmcm", "property": "band gap", "method": {"name": "HSE06, without phonons or spin–orbit coupling", "program": "dft", "known_error": "In our tests HSE06 left no gap in two magnets that are measured to have one of about 1 eV or more."}, "notes": ["The calculation keeps the crystal's symmetry, so it could miss a gap that needs orbitals or charges to order, or atoms to pair.", "The remaining notes are on the crystal's structure and ground state.", "r²SCAN+rVV10 can give a metal moments that are too large, or that the real one lacks, and can choose the wrong order."], "values": {"band_gap_eV": 0.0}, "structure": {"cell": {"a": 3.78, "b": 16.824, "c": 3.884}, "sites": [["Cr", "4c", 0, 0.0481, 0.25], ["Ir", "4c", 0, 0.4446, 0.25], ["Te", "4c", 0, 0.6632, 0.25]], "relaxed_in": "r²SCAN+rVV10", "starting_structure": "a calculated one from the Open Quantum Materials Database"}, "ground_state": {"method": "r²SCAN+rVV10", "program": "dft", "energy_above_hull_meV_per_atom": 84, "band_gap_eV": 0.0, "band_gap_with_spin_orbit_eV": 0.0, "magnetic_order": "antiferromagnetic"}, "run_times": {"this_property": ["HSE06 single point with band energies, 2 runs (6 atoms, 189 k-points, bands at 9 k-points, spin-polarised): 3.5 to 11 min each on 16 vCPUs (AMD EPYC).", "PBEsol+U single point, 4 runs (6 atoms, 36 k-points, spin-polarised): 7 to 9 s each on 4 vCPUs (AMD EPYC), summing to 33 s.", "PBEsol+U search for the lowest filling of the orbitals (6 atoms, 36 k-points, spin-polarised, light settings): 9 s on 4 vCPUs (AMD EPYC).", "Together these used 3.9 vCPU-hours."]}}